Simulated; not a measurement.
{"formula": "Ba2CdTeO6", "space_group": "R-3", "property": "electric field gradients and quadrupole couplings", "method": {"name": "r²SCAN", "program": "dft", "known_error": "In our tests on 74 crystals, 83 quadrupole couplings of various elements lay typically 10% from the measured ones, and within 25% four times in five, though small ones can be far off."}, "notes": ["The gradients are for atoms at rest. Vzz is the tensor's principal value of largest size. A coupling is the size of eQVzz/h, for the isotope's tabulated quadrupole moment Q (Stone, IAEA, INDC(NDS)-0833, 2021).", "Spin–orbit coupling is left out, which can move the gradients at and beside Te. In our tests it moved some heavy elements' by next to nothing, and Bi's in Bi₂Se₃ by over half.", "The remaining notes are on the crystal's structure and ground state.", "The gap of an oxide of Zn, Cd, In or tetravalent Sn in r²SCAN is often half the real one."], "structure": {"cell": {"a": 5.926, "c": 14.474}, "sites": [["Ba", "6c", 0, 0, 0.25], ["Cd", "3a", 0, 0, 0], ["Te", "3b", 0, 0, 0.5], ["O", "18f", 0.0267, 0.493, 0.2437]], "relaxed_in": "r²SCAN", "starting_structure": "a calculated one, made by putting other elements into a structure from the Materials Project or the Crystallography Open Database and relaxing it with the learned potential PET-OMat"}, "values": {"sites": {"Ba": {"Vzz_1e21_V_per_m2": 0.66, "asymmetry": 0.0, "isotope": "137Ba", "quadrupole_coupling_size_MHz": 3.79, "highest_NQR_line_MHz": 1.89}, "Cd": {"Vzz_1e21_V_per_m2": 0.21, "asymmetry": 0.0}, "Te": {"Vzz_1e21_V_per_m2": 0.076, "asymmetry": 0.0}, "O": {"Vzz_1e21_V_per_m2": 12.2, "asymmetry": 0.0, "Vzz_axis": "towards a neighbouring Te", "isotope": "17O", "quadrupole_coupling_size_MHz": 7.54, "highest_NQR_line_MHz": 2.26}}}, "ground_state": {"method": "r²SCAN", "program": "dft", "energy_above_hull_meV_per_atom": 0, "magnetic_order": "none"}, "notes_on_the_results": {"notes": ["Among the atoms of O, Vzz lies along 3 different directions.", "By Löwdin's projections, O's p orbital along the axis of Vzz holds 1.51 electrons, and the two across it 1.80 each on average. These counts move charge from anions to cations, so they compare only between sites with like neighbours, and to about 0.03 electron. In our tests such counts followed large changes of a gradient, but not always those of about 10%."]}, "run_times": {"this_property": ["r²SCAN single point with electric field gradients (10 atoms, 7×7×7 k-mesh): 15 s on 4 vCPUs (Intel Xeon).", "r²SCAN single point (10 atoms, 7×7×7 k-mesh): 25 s on 4 vCPUs (Intel Xeon).", "Together these used 2.7 vCPU-minutes."]}}